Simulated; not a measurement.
{"formula": "BaMgAl2Si", "space_group": "Imm2", "property": "optical response and colour of a metal", "method": {"name": "r²SCAN", "program": "dft", "known_error": "In our tests on 21 metals, its reflectance near 633 nm missed the measured one by 4 percentage points in the median, but by 19 to 28 in copper, TiN and AuAl₂, and in an earlier test by 38 in VN."}, "notes": ["The spectrum is that of independent particles, without local fields or spin–orbit coupling. The free electrons' damping isn't calculated, but taken as 0.1 eV. The transitions between bands are smeared by 0.1 eV, and their lifetimes, which would smooth peaks and dips, are left out.", "A reflectance is a flat surface's at normal incidence, and the colour is that of its mirror reflection in daylight. They and ε are means over polarisations. The film is free-standing and has that mean ε, and the sunlight is AM1.5G. The sphere is far smaller than the wavelength, and a value for a range is a mean over photon energy.", "The lowest plasmon is taken as the first energy at which ε₁ rises through zero with an ε₂ under 2, or under 5 if that zero is sharp. The strongest peak of energy loss can lie far higher. Over 8 eV ε₁ often grazes zero, so the plasmon can be many eV wide, and another zero could have counted. Its energy hasn't been tested against measurement."], "structure": {"cell": {"a": 4.601, "b": 4.628, "c": 11.124}, "sites": [["Ba", "2a", 0, 0, 0], ["Mg", "2b", 0, 0.5, 0.2574], ["Al", "2a", 0, 0, 0.6178], ["Al", "2b", 0, 0.5, 0.753], ["Si", "2a", 0, 0, 0.388]], "relaxed_in": "r²SCAN", "starting_structure": "a calculated one from the Alexandria database"}, "values": {"unscreened_plasma_energy_of_free_electrons_eV": 2.51, "least_unscreened_plasma_energy_over_polarisations_eV": 1.96, "polarisation_of_plasmon_and_onset": "along a", "lowest_plasmon_eV": 11.99, "interband_onset_eV": null, "reflectance_percent": {"450 nm": 57, "550 nm": 50, "633 nm": 51, "650 nm": 51}, "permittivity_at_633_nm": {"ε1": 6.7, "ε2": 22}, "interband_ε2": {"0.5 eV": 45, "0.75 eV": 26, "1 eV": 21, "1.25 eV": 21, "1.5 eV": 19, "2 eV": 22, "3 eV": 19, "5 eV": 4.7}, "colour_CIELAB": {"L*": 77, "a*": 2, "b*": -5, "C*": 5}, "sunlight_absorbed_by_an_opaque_piece_percent": 47, "daylight_through_a_10_nm_film_percent": 21, "width_of_hyperbolic_range_eV": 0.0, "absorption_of_a_small_sphere_in_water_um2_per_um3": {"400 to 700 nm": 11, "700 to 1350 nm": 5.3}, "mean_interband_ε2_from_800_to_2500_nm": 24}, "ground_state": {"method": "r²SCAN", "program": "dft", "energy_above_hull_meV_per_atom": 48, "magnetic_order": "none"}, "notes_on_the_results": {"notes": ["The free electrons' plasma energy is 2.51 eV (3.1 along a, 2.3 along b and 2.0 along c). The plasmon is given for light polarised along a, where the crystal conducts best. That polarisation's ε₁ first rises through zero at 1.43 eV, but with an ε₂ of 15 that is too damped to count as a plasmon. The lowest zero that is sharp, or has little loss, is the plasmon at 11.99 eV.", "Up to 8 eV, the mean ε₂ of the transitions between bands has a local peak of 24 at 2.6 eV. For light polarised along a, the ε₂ of the transitions between bands is already over 1 at 0.3 eV, the lowest energy that is looked at, so no onset is given. A clear window, in which it stays under 1 just above the plasmon, is looked for only where the plasmon lies under 5 eV.", "At 633 nm, depending on the polarisation, it reflects 47% along a, 51% along b and 56% along c, a contrast of 9 points.", "The absorption of a small sphere of it in water has no strong, clear peak between 0.5 and 5 eV, but rises to 94 μm² per μm³ by 5 eV. The sphere's plasmon needs ε₁ near −3.5 and a small ε₂.", "From 0.3 eV, the lowest energy that is looked at, to 1.43 eV, ε₁ is negative for one polarisation and positive for another, and that is the widest of several such stretches. But to count as hyperbolic it has to be larger in size than ε₂ in both, and no such range is 0.05 eV wide. Within that stretch it comes nearest at 0.65 eV, where ε is −25 + 38i along a, −1.6 + 36i along b and 14 + 21i along c."]}, "run_times": {"this_property": ["r²SCAN single point with independent-particle optics (5 atoms, 480 k-points, 240-point k-mesh for the optics, 56 bands, k·p interpolation between the k-points): 38 s on 4 vCPUs (AMD EPYC)."]}}